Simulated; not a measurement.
{"formula": "BaSn2O2(OH)2", "space_group": "P2_1/m", "property": "Mössbauer parameters", "of": {"nucleus": "119Sn"}, "method": {"name": "r²SCAN+rVV10", "program": "dft", "known_error": "In our tests its isomer shifts missed 27 measured ones by 0.12 mm/s on average, and its splittings were typically a quarter off, and too large for tin(II)."}, "notes": ["The parameters are for atoms at rest. Velocities are for the γ ray of 23.87 keV. The splitting has the sign of eQVzz, for the excited level's tabulated quadrupole moment Q of −132 mb (Stone, IAEA, INDC(NDS)-0833, 2021). A site's number counts its element's sites in the structure's order.", "The isomer shift is against CaSnO₃ or SnO₂, from the density at the nucleus by a straight line that is fitted to the measured shifts of 27 sites. How well it ranks similar crystals hasn't been tested.", "Spin–orbit coupling is left out, which can move the gradients at and beside Sn. In our tests it moved some heavy elements' by next to nothing, and Bi's in Bi₂Se₃ by over half.", "The remaining notes are on the crystal's structure and ground state.", "The gap in r²SCAN+rVV10 is typically 20 to 30% too narrow, by our tests."], "values": {"sites": {"Sn1": {"isomer_shift_mm_per_s": 2.26, "quadrupole_splitting_mm_per_s": 2.41, "Vzz_1e21_V_per_m2": -28.4, "asymmetry": 0.37, "Vzz_axis": "at 49° to its shortest bond (to O)"}, "Sn2": {"isomer_shift_mm_per_s": 2.25, "quadrupole_splitting_mm_per_s": 2.26, "Vzz_1e21_V_per_m2": -27.2, "asymmetry": 0.07, "Vzz_axis": "at 54° to its shortest bond (to O)"}}, "mean_isomer_shift_mm_per_s": 2.26}, "structure": {"cell": {"a": 7.181, "b": 5.731, "c": 7.514, "beta": 108.46}, "sites": [["Ba", "2e", 0.191, 0.25, 0.4351], ["Sn", "2e", 0.0873, 0.25, 0.8927], ["Sn", "2e", 0.6475, 0.25, 0.1425], ["O", "2e", 0.5289, 0.25, 0.3593], ["O", "2e", 0.7942, 0.25, 0.7081], ["O", "4f", 0.1466, 0.5013, 0.7247], ["H", "2e", 0.6348, 0.25, 0.4805], ["H", "2e", 0.7042, 0.25, 0.7808]], "relaxed_in": "r²SCAN+rVV10", "starting_structure": "a measured one from the Crystallography Open Database"}, "ground_state": {"method": "r²SCAN+rVV10", "program": "dft", "energy_above_hull_meV_per_atom": 30, "magnetic_order": "none"}, "notes_on_the_results": {"notes": ["By Löwdin's projections, Sn1's valence shell holds 1.46 s and 1.67 p electrons, of which the p orbital along the axis of Vzz holds 0.77 electrons, and the two across it 0.45 each on average; Sn2's valence shell holds 1.48 s and 1.67 p electrons, of which the p orbital along the axis of Vzz holds 0.79 electrons, and the two across it 0.44 each on average. These counts move charge from anions to cations, so they compare only between sites with like neighbours, and to about 0.03 electron. In our tests such counts followed large changes of a gradient, but not always those of about 10%. In a few test crystals an s electron was worth about +3.6 mm/s of shift, and a p electron −0.4.", "The remaining notes are on the crystal's structure and ground state.", "The crystal's relaxation began in space group P2_1 with 18 atoms in the primitive cell, and ended within 0.03 Å of the higher symmetry of space group P2_1/m."]}, "run_times": {"this_property": ["r²SCAN+rVV10 single point with electric field gradients (18 atoms, 150 k-points): 19 s on 16 vCPUs (AMD EPYC).", "r²SCAN+rVV10 single point (18 atoms, 150 k-points): 21 s on 16 vCPUs (AMD EPYC).", "Together these used 11 vCPU-minutes."]}}